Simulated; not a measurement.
{"formula": "Sr3Mo2N6", "space_group": "Imm2", "property": "Seebeck coefficient against doping and temperature", "of": {"carriers": "electrons"}, "method": {"name": "Boltzmann equation at a constant relaxation time, on r²SCAN's bands with spin–orbit coupling", "program": "The DFT code and BoltzTraP2 26.3.1", "known_error": "In our only tests with gaps over 1 eV in r²SCAN, on three oxides and TiCoSb, whose gaps reach 2.2 eV, it fell short of all 14 measured coefficients, typically by a third. Our checks add no k-points between the lines that a note describes, so a value can occasionally be off by several times what they show, above all where many bands cross near an edge, as in a supercell."}, "notes": ["Each mass is that of one parabolic band with as many electrons and the same conductivity or Seebeck coefficient.", "While one sign of carrier conducts, the coefficient depends on how the relaxation time changes with energy, and not on its length. The second set of values has scattering in proportion to the density of states, which in doped crystals missed measurements by more, nearly always falling short, and sometimes had the wrong sign.", "The highest power factor is sought among the dopings of 10¹⁷ to 10²¹ per cm³ that give the coefficient the carriers' own sign, and leave the Fermi level within 0.5 eV of the gap.", "Doping only moves the Fermi level in the static crystal's bands, which is crude at 10²¹ per cm³. Phonon drag and polarons are left out, and whether the crystal can be so doped or so heated isn't calculated.", "The remaining notes are on the crystal's structure and ground state.", "The gap in r²SCAN is typically 20 to 30% too narrow, by our tests."], "caution": "Some of these results are doubtful; see the notes after them.", "values": {"net_doping_per_cm3": [1e+18, 1e+19, 1e+20, 1e+21], "seebeck_coefficient_microvolt_per_K": {"300 K": [-520, -322, -131, -40], "600 K": [-597, -399, -207, -65], "900 K": [-646, -449, -255, -86]}, "seebeck_coefficient_with_scattering_by_density_of_states_microvolt_per_K": {"300 K": [-505, -306, -111, -39], "600 K": [-562, -364, -167, -60], "900 K": [-606, -409, -214, -78]}, "seebeck_coefficient_by_axis_microvolt_per_K": {"a": {"300 K": [-523, -325, -135, -44], "600 K": [-603, -405, -213, -70], "900 K": [-654, -456, -262, -90]}, "b": {"300 K": [-537, -342, -177, -29], "600 K": [-679, -482, -290, -52], "900 K": [-697, -506, -305, -70]}, "c": {"300 K": [-505, -306, -110, 52], "600 K": [-554, -355, -155, 51], "900 K": [-572, -383, -183, 22]}}, "conductivity_over_relaxation_time_1e18_per_ohm_m_s": {"300 K": [0.043, 0.43, 4.2, 29], "600 K": [0.039, 0.39, 3.8, 28], "900 K": [0.035, 0.35, 3.4, 27]}, "conductivity_over_relaxation_time_by_axis_1e18_per_ohm_m_s": {"a": {"300 K": [0.11, 1.1, 11, 83], "600 K": [0.1, 1.0, 9.9, 80], "900 K": [0.094, 0.93, 9.1, 77]}, "b": {"300 K": [0.00032, 0.0032, 0.033, 1.1], "600 K": [0.00046, 0.0046, 0.051, 0.81], "900 K": [0.00058, 0.0058, 0.061, 0.68]}, "c": {"300 K": [0.022, 0.22, 1.9, 3.0], "600 K": [0.016, 0.16, 1.4, 2.9], "900 K": [0.011, 0.11, 0.96, 2.7]}}, "undoped_seebeck_coefficient_microvolt_per_K": {"900 K": -459}, "undoped_seebeck_coefficient_with_scattering_by_density_of_states_microvolt_per_K": {"900 K": -758}, "undoped_seebeck_coefficient_by_axis_microvolt_per_K": {"a": {"900 K": -754}, "b": {"900 K": 290}, "c": {"900 K": 409}}, "undoped_conductivity_over_relaxation_time_1e18_per_ohm_m_s": {"900 K": 0.0022}, "undoped_conductivity_over_relaxation_time_by_axis_1e18_per_ohm_m_s": {"a": {"900 K": 0.005}, "b": {"900 K": 7.1e-05}, "c": {"900 K": 0.0016}}, "undoped_carriers_of_each_sign_per_cm3": {"900 K": 4.9e+16}, "fermi_level_above_the_conduction_band_bottom_eV": {"300 K": [-0.1, -0.04, 0.04, 0.25], "600 K": [-0.25, -0.13, 0.01, 0.25], "900 K": [-0.42, -0.24, -0.05, 0.24]}, "conductivity_mass_in_electron_masses": {"300 K": [0.65, 0.65, 0.68, 0.97], "600 K": [0.72, 0.72, 0.75, 1.0], "900 K": [0.81, 0.81, 0.83, 1.1]}, "seebeck_mass_in_electron_masses": {"300 K": [1.2, 1.2, 1.1, 1.4], "600 K": [1.1, 1.1, 1.1, 1.1], "900 K": [1.1, 1.1, 1.1, 1.0]}, "highest_power_factor_over_relaxation_time_1e10_W_per_m_K2_s": {"300 K": 7.5, "600 K": 17, "900 K": 27}, "doping_at_that_power_factor_per_cm3": {"300 K": 6e+19, "600 K": 2e+20, "900 K": 3e+20}, "seebeck_coefficient_at_that_power_factor_microvolt_per_K": {"300 K": -167, "600 K": -147, "900 K": -160}, "gap_of_these_bands_eV": 1.42}, "structure": {"cell": {"a": 3.575, "b": 20.623, "c": 4.77}, "sites": [["Sr", "2a", 0, 0, 0], ["Sr", "4d", 0, 0.1836, 0.0738], ["Mo", "4d", 0, 0.3939, 0.0537], ["N", "4d", 0, 0.0765, 0.439], ["N", "4d", 0, 0.3074, 0.9941], ["N", "4d", 0, 0.4054, 0.4257]], "relaxed_in": "r²SCAN", "starting_structure": "a guess, made by putting other elements into another crystal's structure, and relaxing or resizing it with learned potentials"}, "ground_state": {"method": "r²SCAN", "program": "dft", "energy_above_hull_meV_per_atom": 0, "magnetic_order": "none"}, "notes_on_the_results": {"notes": ["The bands have a gap of 1.42 eV, against a gap of 1.43 eV without spin–orbit coupling.", "Within 0.3 eV of their bottom, the conduction bands have minima at the zone-boundary point k = (0.5, 0.5, 0) (one valley). Here k is in the reciprocal axes of the conventional cell. Valleys with a barrier of under 15 meV between them count as one. Where two bands cross, the interpolation can make the crossing look like a valley.", "The sums count the calculated bands' states within 1.2 eV of the band edges, with BoltzTraP2's limit on the Fermi function's argument (fd._FD_XMAX) set to 60. For the second set, our script finds the mean squared velocity at each energy in bins of 0.005 meV, on up to eight randomly shifted k-meshes.", "BoltzTraP2 interpolated the bands from 418 k-points that symmetry leaves distinct, and misses further points near the edges by about 1 meV. The crystal's lattice planes lie up to 10.3 Å apart, so each k-point near a band edge was put on a line of 16 across the zone, at right angles to those planes. As a check, the sums were repeated with lines of half as many, and with a Fourier series that is smoother from one line to the next, each time with other random shifts. That changes the given tables of Seebeck coefficients and conductivities by 1% or less, with a coefficient's size taken as at least 86 μV/K and at most 500.", "The undoped values hang on the gap, and the coefficient above all on the assumption that electrons and holes have the same relaxation time. At 900 K they hold only for a perfect crystal, since a real one's defects can outnumber so few carriers. At 300 and 600 K so few carriers cross the gap that they aren't given.", "The values without an axis are for grains of all orientations side by side. It can conduct under 5% as well along b and along c as it does at best, so the coefficient there is of little use, and a few carriers of the other sign can set it.", "The remaining notes are on the crystal's structure and ground state.", "The crystal's relaxation moved far from the starting structure.", "The crystal's relaxation began in space group C2 with 11 atoms in the primitive cell, and ended within 0.03 Å of the higher symmetry of space group Imm2."]}, "run_times": {"this_property": ["r²SCAN+SOC single point with band energies, 3 runs (11 atoms, 64 k-points): from 20 s (bands at 38 k-points) to 48 s (bands at 125 k-points) on 16 vCPUs (Intel Xeon), summing to 93 s.", "r²SCAN+SOC single point with band energies (11 atoms, 64 k-points, bands at 236 k-points): 57 s on 16 vCPUs (Intel Xeon).", "BoltzTraP2, band interpolation and Boltzmann transport, 3 runs (11 atoms, 18 bands): from 17 s to 28 s (both of those: 418 irreducible k-points) on 4 vCPUs (AMD EPYC), summing to 65 s.", "BoltzTraP2, band interpolation and search for valleys (11 atoms, 18 bands, 188 irreducible k-points): 5 s on 4 vCPUs (AMD EPYC).", "Together these used 45 vCPU-minutes."]}}